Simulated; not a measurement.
{"series": "Responses to fields and strains: HfO2 with n Sr on cation sites and n W on cation sites, in a cell of 32 formula units, stress-free", "what_changes": "the number n", "about": "These values are gathered from the members' own records, and the series may have further members that aren't given here. A pair of members is compared in the methods that have both. The methods disagree on it if two put it in opposite orders, each by more than any stated margin, and it's otherwise too close to tell if one is within that margin. Signs are counted likewise. A percentage is null where the mean size is within the margin. Agreement between methods doesn't show that they're right.", "quantities": [{"quantity": "the polar phase's mean static permittivity", "methods_and_checks": ["DFT, for one domain at 0 K, from structures that the learned potential PET-MAD proposed. Each functional has its own relaxations. Against measurements, the static permittivity of stress-free cells in r²SCAN+rVV10 had errors of −31 to +145% (8 values) in HfO2 and its alloys and −11 to +27% (6 values) in ZrO2 and its alloys."], "members": [{"member": "n = 0 (Hf32O64)", "r²SCAN+rVV10": 20.9, "r²SCAN": 21.6, "PBEsol": 22.3, "LDA": 21.1, "HSE06": 20.8}, {"member": "n = 1 (Hf30SrWO64)", "r²SCAN+rVV10": 22.1, "r²SCAN": 23.1, "PBEsol": 23.5, "LDA": 22.1, "HSE06": 22.3}, {"member": "n = 2 (Hf28Sr2W2O64)", "r²SCAN+rVV10": 23.5, "r²SCAN": 24.7, "PBEsol": 24.9, "LDA": 23.2, "HSE06": 24.2}], "agreement": {"margin": 0.2, "all methods": {"on_each_member's_sign": {"agree": 3, "disagree": 0}, "on_each_pair's_order": {"agree": 3, "disagree": 0}}, "r²SCAN against r²SCAN+rVV10": {"on_each_member's_sign": {"agree": 3, "disagree": 0}, "on_each_pair's_order": {"agree": 3, "disagree": 0}, "mean_difference": 0.967, "mean_absolute_difference_as_percent_of_the_mean_size": 4.4, "mean_absolute_difference_in_changes_between_members_as_percent_of_their_mean_size": 19.2}, "PBEsol against r²SCAN+rVV10": {"on_each_member's_sign": {"agree": 3, "disagree": 0}, "on_each_pair's_order": {"agree": 3, "disagree": 0}, "mean_difference": 1.4, "mean_absolute_difference_as_percent_of_the_mean_size": 6.3, "mean_absolute_difference_in_changes_between_members_as_percent_of_their_mean_size": 0.0}, "LDA against r²SCAN+rVV10": {"on_each_member's_sign": {"agree": 3, "disagree": 0}, "on_each_pair's_order": {"agree": 3, "disagree": 0}, "mean_difference": -0.0333, "mean_absolute_difference_as_percent_of_the_mean_size": 0.8, "mean_absolute_difference_in_changes_between_members_as_percent_of_their_mean_size": 19.2}, "HSE06 against r²SCAN+rVV10": {"on_each_member's_sign": {"agree": 3, "disagree": 0}, "on_each_pair's_order": {"agree": 3, "disagree": 0}, "mean_difference": 0.267, "mean_absolute_difference_as_percent_of_the_mean_size": 1.5, "mean_absolute_difference_in_changes_between_members_as_percent_of_their_mean_size": 30.8}}}, {"quantity": "the polar phase's e33, in C/m²", "methods_and_checks": ["DFT, for one domain at 0 K, from structures that the learned potential PET-MAD proposed. Each functional has its own relaxations. Signs are for an axis along the polarisation, as counted from the fluorite structure. This quantity wasn't checked against measurements in HfO2 or ZrO2."], "members": [{"member": "n = 0 (Hf32O64)", "r²SCAN+rVV10": -1.4, "r²SCAN": -1.27, "PBEsol": -1.34, "LDA": -1.47, "HSE06": -1.3}, {"member": "n = 1 (Hf30SrWO64)", "r²SCAN+rVV10": -1.51, "r²SCAN": -1.46, "PBEsol": -1.42, "LDA": -1.53, "HSE06": -1.52}, {"member": "n = 2 (Hf28Sr2W2O64)", "r²SCAN+rVV10": -1.61, "r²SCAN": -1.58, "PBEsol": -1.5, "LDA": -1.59, "HSE06": -1.65}], "agreement": {"margin": 0.015, "all methods": {"on_each_member's_sign": {"agree": 3, "disagree": 0}, "on_each_pair's_order": {"agree": 3, "disagree": 0}}, "r²SCAN against r²SCAN+rVV10": {"on_each_member's_sign": {"agree": 3, "disagree": 0}, "on_each_pair's_order": {"agree": 3, "disagree": 0}, "mean_difference": 0.07, "mean_absolute_difference_as_percent_of_the_mean_size": 4.6, "mean_absolute_difference_in_changes_between_members_as_percent_of_their_mean_size": 47.6}, "PBEsol against r²SCAN+rVV10": {"on_each_member's_sign": {"agree": 3, "disagree": 0}, "on_each_pair's_order": {"agree": 3, "disagree": 0}, "mean_difference": 0.0867, "mean_absolute_difference_as_percent_of_the_mean_size": 5.8, "mean_absolute_difference_in_changes_between_members_as_percent_of_their_mean_size": 23.8}, "LDA against r²SCAN+rVV10": {"on_each_member's_sign": {"agree": 3, "disagree": 0}, "on_each_pair's_order": {"agree": 3, "disagree": 0}, "mean_difference": -0.0233, "mean_absolute_difference_as_percent_of_the_mean_size": 2.4, "mean_absolute_difference_in_changes_between_members_as_percent_of_their_mean_size": 42.9}, "HSE06 against r²SCAN+rVV10": {"on_each_member's_sign": {"agree": 3, "disagree": 0}, "on_each_pair's_order": {"agree": 3, "disagree": 0}, "mean_difference": 0.0167, "mean_absolute_difference_as_percent_of_the_mean_size": 3.3, "mean_absolute_difference_in_changes_between_members_as_percent_of_their_mean_size": 66.7}}}, {"quantity": "the polar phase's d33 with its plane clamped, in pm/V", "methods_and_checks": ["DFT, for one domain at 0 K, from structures that the learned potential PET-MAD proposed. Each functional has its own relaxations. Signs are for an axis along the polarisation, as counted from the fluorite structure. This quantity wasn't checked against measurements in HfO2 or ZrO2."], "members": [{"member": "n = 0 (Hf32O64)", "r²SCAN+rVV10": -3.42, "r²SCAN": -3.1, "PBEsol": -3.42, "LDA": -3.64, "HSE06": -3.11}, {"member": "n = 1 (Hf30SrWO64)", "r²SCAN+rVV10": -3.97, "r²SCAN": -3.82, "PBEsol": -3.9, "LDA": -4.06, "HSE06": -3.93}, {"member": "n = 2 (Hf28Sr2W2O64)", "r²SCAN+rVV10": -4.47, "r²SCAN": -4.36, "PBEsol": -4.3, "LDA": -4.42, "HSE06": -4.5}], "agreement": {"margin": 0.05, "all methods": {"on_each_member's_sign": {"agree": 3, "disagree": 0}, "on_each_pair's_order": {"agree": 3, "disagree": 0}}, "r²SCAN against r²SCAN+rVV10": {"on_each_member's_sign": {"agree": 3, "disagree": 0}, "on_each_pair's_order": {"agree": 3, "disagree": 0}, "mean_difference": 0.193, "mean_absolute_difference_as_percent_of_the_mean_size": 4.9, "mean_absolute_difference_in_changes_between_members_as_percent_of_their_mean_size": 20.0}, "PBEsol against r²SCAN+rVV10": {"on_each_member's_sign": {"agree": 3, "disagree": 0}, "on_each_pair's_order": {"agree": 3, "disagree": 0}, "mean_difference": 0.08, "mean_absolute_difference_as_percent_of_the_mean_size": 2.0, "mean_absolute_difference_in_changes_between_members_as_percent_of_their_mean_size": 16.2}, "LDA against r²SCAN+rVV10": {"on_each_member's_sign": {"agree": 3, "disagree": 0}, "on_each_pair's_order": {"agree": 3, "disagree": 0}, "mean_difference": -0.0867, "mean_absolute_difference_as_percent_of_the_mean_size": 3.0, "mean_absolute_difference_in_changes_between_members_as_percent_of_their_mean_size": 25.7}, "HSE06 against r²SCAN+rVV10": {"on_each_member's_sign": {"agree": 3, "disagree": 0}, "on_each_pair's_order": {"agree": 3, "disagree": 0}, "mean_difference": 0.107, "mean_absolute_difference_as_percent_of_the_mean_size": 3.2, "mean_absolute_difference_in_changes_between_members_as_percent_of_their_mean_size": 32.4}}}, {"quantity": "the tetragonal phase's mean static permittivity", "methods_and_checks": ["DFT, for one domain at 0 K, from structures that the learned potential PET-MAD proposed. Each functional has its own relaxations. Against measurements, the static permittivity of stress-free cells in r²SCAN+rVV10 had errors of −31 to +145% (8 values) in HfO2 and its alloys and −11 to +27% (6 values) in ZrO2 and its alloys."], "members": [{"member": "n = 0 (Hf32O64)", "r²SCAN+rVV10": 79.6, "r²SCAN": 122.1, "PBEsol": 85.4, "LDA": 56.2, "HSE06": 81.3}, {"member": "n = 1 (Hf30SrWO64)", "note": "In every method the tetragonal cell has distorted with the cell's own period, and only 40 to 47% of the Hf and Zr that could have eight bonds keep them. That can halve its permittivity. The tetragonal phase's ions don't respond linearly to fields of ±1 MV/cm in r²SCAN+rVV10, so its linear values may hold only for much smaller ones.", "r²SCAN+rVV10": 42.2, "PBEsol": 37.8, "LDA": 31.9}, {"member": "n = 2 (Hf28Sr2W2O64)", "note": "In every method the tetragonal cell has distorted with the cell's own period, and only 32 to 43% of the Hf and Zr that could have eight bonds keep them. That can halve its permittivity.", "r²SCAN+rVV10": 27.7, "r²SCAN": 28.6, "PBEsol": 29.4, "LDA": 28.0, "HSE06": 27.2}], "agreement": {"margin": 0.6, "all methods": {"on_each_member's_sign": {"agree": 3, "disagree": 0}, "on_each_pair's_order": {"agree": 3, "disagree": 0}}, "PBEsol against r²SCAN+rVV10": {"on_each_member's_sign": {"agree": 3, "disagree": 0}, "on_each_pair's_order": {"agree": 3, "disagree": 0}, "mean_difference": 1.03, "mean_absolute_difference_as_percent_of_the_mean_size": 8.0, "mean_absolute_difference_in_changes_between_members_as_percent_of_their_mean_size": 19.7}, "LDA against r²SCAN+rVV10": {"on_each_member's_sign": {"agree": 3, "disagree": 0}, "on_each_pair's_order": {"agree": 3, "disagree": 0}, "mean_difference": -11.1, "mean_absolute_difference_as_percent_of_the_mean_size": 22.7, "mean_absolute_difference_in_changes_between_members_as_percent_of_their_mean_size": 45.7}, "r²SCAN against r²SCAN+rVV10": {"on_each_member's_sign": {"agree": 2, "disagree": 0}, "on_each_pair's_order": {"agree": 1, "disagree": 0}, "mean_difference": 21.7, "mean_absolute_difference_as_percent_of_the_mean_size": 40.4, "mean_absolute_difference_in_changes_between_members_as_percent_of_their_mean_size": 80.2}, "HSE06 against r²SCAN+rVV10": {"on_each_member's_sign": {"agree": 2, "disagree": 0}, "on_each_pair's_order": {"agree": 1, "disagree": 0}, "mean_difference": 0.6, "mean_absolute_difference_as_percent_of_the_mean_size": 2.1, "mean_absolute_difference_in_changes_between_members_as_percent_of_their_mean_size": 4.2}}}, {"quantity": "the monoclinic phase's mean static permittivity", "methods_and_checks": ["DFT, for one domain at 0 K, from structures that the learned potential PET-MAD proposed. Each functional has its own relaxations. Against measurements, the static permittivity of stress-free cells in r²SCAN+rVV10 had errors of −31 to +145% (8 values) in HfO2 and its alloys and −11 to +27% (6 values) in ZrO2 and its alloys."], "members": [{"member": "n = 0 (Hf32O64)", "r²SCAN+rVV10": 17.3, "r²SCAN": 17.6, "PBEsol": 18.2, "LDA": 17.5, "HSE06": 17.0}, {"member": "n = 1 (Hf30SrWO64)", "r²SCAN+rVV10": 18.1, "r²SCAN": 18.6, "PBEsol": 19.1, "LDA": 18.2, "HSE06": 17.9}, {"member": "n = 2 (Hf28Sr2W2O64)", "r²SCAN+rVV10": 19.2, "r²SCAN": 20.0, "PBEsol": 20.3, "LDA": 19.0, "HSE06": 19.7}], "agreement": {"margin": 0.2, "all methods": {"on_each_member's_sign": {"agree": 3, "disagree": 0}, "on_each_pair's_order": {"agree": 3, "disagree": 0}}, "r²SCAN against r²SCAN+rVV10": {"on_each_member's_sign": {"agree": 3, "disagree": 0}, "on_each_pair's_order": {"agree": 3, "disagree": 0}, "mean_difference": 0.533, "mean_absolute_difference_as_percent_of_the_mean_size": 2.9, "mean_absolute_difference_in_changes_between_members_as_percent_of_their_mean_size": 26.3}, "PBEsol against r²SCAN+rVV10": {"on_each_member's_sign": {"agree": 3, "disagree": 0}, "on_each_pair's_order": {"agree": 3, "disagree": 0}, "mean_difference": 1.0, "mean_absolute_difference_as_percent_of_the_mean_size": 5.5, "mean_absolute_difference_in_changes_between_members_as_percent_of_their_mean_size": 10.5}, "LDA against r²SCAN+rVV10": {"on_each_member's_sign": {"agree": 3, "disagree": 0}, "on_each_pair's_order": {"agree": 3, "disagree": 0}, "mean_difference": 0.0333, "mean_absolute_difference_as_percent_of_the_mean_size": 0.9, "mean_absolute_difference_in_changes_between_members_as_percent_of_their_mean_size": 21.1}, "HSE06 against r²SCAN+rVV10": {"on_each_member's_sign": {"agree": 3, "disagree": 0}, "on_each_pair's_order": {"agree": 3, "disagree": 0}, "mean_difference": 0.0, "mean_absolute_difference_as_percent_of_the_mean_size": 1.8, "mean_absolute_difference_in_changes_between_members_as_percent_of_their_mean_size": 42.1}}}]}